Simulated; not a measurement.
{"formula": "NaScBr3", "space_group": "P-1", "property": "refractive index and optical absorption", "method": {"name": "r²SCAN+rVV10 by independent particles, moved to HSE06's gap, without excitons, local fields, phonons or spin–orbit coupling", "program": "dft", "known_error": "We have no test on magnets, and in our tests on 54 other crystals with direct gaps over 1.2 eV, it missed the refractive index measured below the gap by 3% on average."}, "notes": ["In a magnet one shift for all transitions is crude, and those within an ion's own shell, which colour many such crystals, are missing.", "The onsets share the error of HSE06's gap. We have no test on such magnets, and in our tests on 44 magnetic insulators of 3d metals HSE06 missed the measured gap by 0.7 eV on average.", "The remaining notes are on the crystal's structure and ground state.", "Without a U, the gap in r²SCAN+rVV10 of a compound with moments on an open d shell can be several times too narrow.", "r²SCAN+rVV10 can choose the wrong magnetic order, or give one to a crystal that really has none."], "caution": "The crystal's structure or ground state is in some doubt; see the notes after the results.", "structure": {"cell": {"a": 7.306, "b": 7.813, "c": 9.622, "alpha": 91.26, "beta": 103.41, "gamma": 90.44}, "sites": [["Na", "2i", 0.2148, 0.1243, 0.4631], ["Na", "2i", 0.2185, 0.6245, 0.4577], ["Sc", "2i", 0.3745, 0.656, 0.8606], ["Sc", "2i", 0.3884, 0.1283, 0.8706], ["Br", "2i", 0.021, 0.6327, 0.6924], ["Br", "2i", 0.027, 0.1302, 0.693], ["Br", "2i", 0.2371, 0.8915, 0.0182], ["Br", "2i", 0.262, 0.3927, 0.0126], ["Br", "2i", 0.4567, 0.3808, 0.6754], ["Br", "2i", 0.4596, 0.8806, 0.6675]], "relaxed_in": "r²SCAN+rVV10", "starting_structure": "a calculated one from the Alexandria database"}, "values": {"refractive_index_at_long_wavelengths": 2.27, "electronic_permittivity": 5.23, "refractive_index_at_589_nm": 2.21, "refractive_index_at_589_nm_by_polarisation": {"at 14° from b": 1.62, "at 28° from a": 1.96, "at 42° from c": 3.02}, "birefringence_at_long_wavelengths": 0.706, "birefringence_at_589_nm": 1.4, "abbe_number": null, "onset_of_direct_absorption_at_1_per_μm_eV": 1.18, "onset_above_band_gap_eV": 0.03, "onset_of_direct_absorption_at_10_per_μm_eV": 1.22, "direct_absorption_at_589_nm_per_μm": 8.4, "efficiency_of_an_ideal_solar_cell_0.5_μm_thick_by_direct_absorption_percent": 31.8}, "ground_state": {"method": "r²SCAN+rVV10", "program": "dft", "energy_above_hull_meV_per_atom": 52, "magnetic_order": "antiferromagnetic"}, "notes_on_the_results": {"notes": ["Every transition is moved up by 0.47 eV, which makes the least direct gap 1.18 eV, as in HSE06. The band gap in HSE06 is 1.15 eV, and without phonons nothing is absorbed between the two.", "The transition across r²SCAN+rVV10's least direct gap is weak: its Kane energy 2|p|²/m is 0.19 eV, as a mean over polarisations. No transition at that point up to 3.0 eV higher has a mean Kane energy of 1 eV. But absorption is strong just above that gap, so the transition across the least direct gap doesn't describe the edge.", "Some polarisation reaches 1 per μm at 1.18 eV, and at 1.45 eV all of them do, a spread of 0.27 eV. The first polarisation lies at 31° from b and the last at 27° from a, 86° apart.", "Up to 8 eV, the mean ε₂, smoothed by 0.1 eV, has peaks of 4.9 at 1.4 eV, 4.1 at 2.4 eV and 4.5 at 7.5 eV.", "Light of 589 nm lies above the direct gap, so the index there is the real part of a complex one, which we haven't tested and which can change fast with the wavelength. The mean index doesn't rise from 656 nm to 486, where it is 2.26 and 1.37, so it has no Abbe number.", "The mean indices, the absorption, its onsets and the efficiency are from n and k averaged over the three principal polarisations, whose permittivities are the eigenvalues of the complex tensor. The electronic permittivity is the mean of those eigenvalues in the static limit, and so needn't be the mean index squared. At 589 nm the three polarisations have indices of 1.70, 1.96 and 2.98, and coefficients 4πk/λ of 6.0, 0.57 and 19 per μm. The principal polarisations aren't all linear here, so their indices differ from those of linear ones, which give the birefringence. The onsets that are given for single polarisations are for linear ones, which needn't be these. Where the polarisations differ much, a real film or powder can be far from their mean, depending on its grains' size and orientation.", "Sunlight (AM1.5G) offers 42.4 mA/cm² above the band gap of 1.15 eV, of which a film 500 nm thick on a mirror, with no reflection at its front, absorbs 40.3. With only the radiative loss of a perfect absorber with that gap, a film's efficiency would be 31.8%.", "The remaining notes are on the crystal's structure and ground state.", "The crystal's relaxation began in space group P2_1/m with 10 atoms in the primitive cell, and didn't keep that symmetry.", "The pattern of the opposed spins is in doubt, since the order that was lowest in rougher runs seems to lack a change of structure by which the ground state gained.", "Against the structure on which the magnetic orders were first compared, the lowest one's relaxation strains the crystal by up to 2.3% and shifts atoms by up to 0.25 Å."]}, "run_times": {"this_property": ["HSE06 single point with band energies (40 atoms, 6 k-points, bands at 8 k-points, spin-polarised): 5.4 min on 32 vCPUs (Intel Xeon).", "r²SCAN+rVV10 single point with independent-particle optics (40 atoms, 48 k-points, 24-point k-mesh for the optics, 395 bands, k·p interpolation between the k-points, spin-polarised): 6.5 min on 16 vCPUs (Intel Xeon).", "r²SCAN+rVV10 single point with independent-particle optics (40 atoms, 48 k-points, 1 k-point for the optics, 100 empty bands, spin-polarised): 6.3 min on 16 vCPUs (Intel Xeon).", "Together these used 6.3 vCPU-hours."]}}